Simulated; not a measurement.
{"formula": "LiCaMoO4Cl", "space_group": "P2_1/m", "property": "spin–orbit splittings at the band edges", "method": {"name": "r²SCAN with spin–orbit coupling", "program": "dft", "known_error": "In our tests on 11 semiconductors with no atom heavier than tellurium, r²SCAN's split-off energies were typically 5% under the measured ones (in Carrier and Wei, arXiv:cond-mat/0403409), while its gaps are usually too narrow, and its spin splittings have had only one test against measurement (Sakano et al., arXiv:1205.3005)."}, "notes": ["The bands, and so the gap, were made self-consistent with spin–orbit coupling, with no atom moved.", "The crystal has an inversion, which with time reversal keeps every level twofold, so no band's spins are split.", "Coordinates of k are in the reciprocal axes of the conventional cell.", "The remaining notes are on the crystal's structure and ground state.", "In a wide-gap oxide of Ti, V, Nb, Ta, Mo or W, the gap in r²SCAN is typically 0 to 15% below the measured edge of absorption, by our tests."], "structure": {"cell": {"a": 5.3, "b": 7.322, "c": 7.464, "beta": 91.82}, "sites": [["Li", "2a", 0, 0, 0], ["Ca", "2e", 0.3267, 0.25, 0.2679], ["Mo", "2e", 0.5201, 0.25, 0.7854], ["O", "2e", 0.2736, 0.25, 0.9413], ["O", "2e", 0.3832, 0.25, 0.5691], ["O", "4f", 0.2877, 0.5529, 0.1866], ["Cl", "2e", 0.8228, 0.25, 0.2134]], "relaxed_in": "r²SCAN", "starting_structure": "a calculated one from the Open Quantum Materials Database"}, "values": {"r²SCAN_gap_without_the_coupling_eV": 4.55, "r²SCAN_gap_with_the_coupling_eV": 4.55, "valence_top_at": "zone-boundary point k = (0.5, 0, 0)", "conduction_bottom_at": "Γ", "valence_spin_splitting_meV": 0, "valence_spin_splitting_coefficient_α_eV_Å": 0, "conduction_spin_splitting_meV": 0, "conduction_spin_splitting_coefficient_α_eV_Å": 0}, "ground_state": {"method": "r²SCAN", "program": "dft", "energy_above_hull_meV_per_atom": 57, "magnetic_order": "none"}, "notes_on_the_results": {"notes": ["Without the coupling, the conduction edge at Γ has three levels within 175 meV. With it, the second pair of levels there lies 172 meV higher than the first, and the third 175 meV higher. The closest fit to one threefold level has a split-off energy of under 1 meV. That doesn't count as a value, since unrelated levels can fit so small an energy by chance.", "Without the coupling, the valence edge isn't a threefold level that lies clear of the other bands, so it gets no split-off energy."]}, "run_times": {"this_property": ["r²SCAN+SOC single point with band energies (16 atoms, 36 k-points, with a search for the band edges over many further k-points): 14 s on 16 vCPUs (Intel Xeon)."]}}